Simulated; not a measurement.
{"formula": "Mg2MnTi3S8", "space_group": "R-3m", "property": "orbital make-up of the electronic states", "method": {"name": "r²SCAN, with Löwdin's projections of the states", "program": "our DFT code", "known_error": "In our tests on 61 crystals, our DFT code and VASP agreed within 0.05 eV on a centre and 1 point on a share nine times in ten, but another choice of orbitals often changes a share by 10 to 60% of itself, and typically moves a centre by 0.1 eV, or by 0.3 for an early metal's d and 0.7 for a metal's p."}, "notes": ["Our DFT code projects the states on free atoms' orbitals, made orthogonal by Löwdin's method, and our own script averages over energy, so counts and shares are approximate.", "A shell's centre is the mean energy of the middle 80% of its filled states, over all its element's atoms, and its marks are the means around their 10% and 90% points. Its count includes its share of the bonds, so a formally empty shell has one too.", "Energies are from the Fermi level, and states are counted down to −12 eV, or −17 for Ti 3d and S 3p. A shell may have gaps between its marks, so its centre is a mean and needn't be a level. Weight in a distant band can pull a mark far out, and the centre too.", "Densities of states are of both spins, and are converged to about 5%, except beside narrow peaks and in dips. Those at the Fermi level are averaged over about 0.1 eV, so beside a steep edge they take in its tail.", "The rest of the states lies in shells that aren't named, such as most elements' outer s, or in no orbital, as between the atoms. Most metals' empty p shells aren't projected on, so their neighbours' counts and shares take in part of that weight.", "The remaining notes are on the crystal's structure and ground state.", "Without a U, r²SCAN can turn an insulating sulfide or selenide with moments into a metal, as r²SCAN did GaV₄S₈ in our tests, though most such metals had no gap in HSE06 either.", "r²SCAN can give a metal moments that are too large, or that the real one lacks, and can choose the wrong order."], "caution": "The crystal's structure or ground state is in some doubt; see the notes after the results.", "values": {"filled_shells": {"Mn 3d": {"electrons_per_atom": 5.3, "centre_eV": -3.38, "lower_mark_eV": -4.9, "upper_mark_eV": -1.4}, "Ti 3d": {"electrons_per_atom": 2.6, "centre_eV": -3.17, "lower_mark_eV": null, "upper_mark_eV": -0.2}, "S 3p": {"electrons_per_atom": 5.0, "centre_eV": -3.76, "lower_mark_eV": -5.4, "upper_mark_eV": -2.1}}, "states_at_the_fermi_level_per_eV_per_atom": 0.33, "mean_states_per_eV_per_atom_in_ranges_from_the_fermi_level": {"−1.5 to 0 eV": 0.19, "−0.3 to 0 eV": 0.28, "0 to 0.3 eV": 0.25, "0 to 1.5 eV": 0.64}, "shares_at_the_fermi_level_percent": {"Ti 3d": 82, "S 3p": 14, "the rest": 4}, "states_at_the_fermi_level_per_eV_per_atom_of_its_element": {"Mn 3d": 0.019, "Ti 3d": 1.26, "S 3p": 0.08}}, "structure": {"cell": {"a": 7.261, "c": 18.287}, "sites": [["Mg", "6c", 0, 0, 0.3757], ["Mn", "3a", 0, 0, 0], ["Ti", "9d", 0.5, 0, 0.5], ["S", "6c", 0, 0, 0.2418], ["S", "18h", 0.1546, 0.8454, 0.0894]], "relaxed_in": "r²SCAN", "starting_structure": "a calculated one from the Alexandria database"}, "ground_state": {"method": "r²SCAN", "program": "our DFT code", "energy_above_hull_meV_per_atom": 67, "magnetic_order": "ferromagnetic", "kind_of_order_is_decided_in_this_method": false}, "notes_on_the_results": {"notes": ["Part of Ti 3d lies far down, among the s bands, which pull its lower mark down to −7.8 eV, so that isn't given as a value.", "Within 1.5 eV of the Fermi level the density of states, per eV and atom and averaged over about 0.1 eV, is highest (0.97) at +0.80 eV. Within 1.5 eV of the Fermi level it is lowest (0.038) at −1.35 eV.", "The remaining notes are on the crystal's structure and ground state.", "The magnetic order is undecided, since the lowest states are too close to rank with confidence."]}, "run_times": {"this_property": ["Our DFT code, r²SCAN single point with density of states (14 atoms, 6×6×6 k-mesh, 11×11×11 k-mesh for the density of states, spin-polarised): 46 s on 16 vCPUs (AMD EPYC)."]}}